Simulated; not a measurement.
{"formula": "Sc2Te2S2O13", "space_group": "P-1", "property": "spin–orbit splittings at the band edges", "method": {"name": "r²SCAN with spin–orbit coupling", "program": "dft", "known_error": "In our tests on 11 semiconductors with no atom heavier than tellurium, r²SCAN's split-off energies were typically 5% under the measured ones (in Carrier and Wei, arXiv:cond-mat/0403409), while its gaps are usually too narrow, and its spin splittings have had only one test against measurement (Sakano et al., arXiv:1205.3005)."}, "notes": ["The bands, and so the gap, were made self-consistent with spin–orbit coupling, with no atom moved.", "The crystal has an inversion, which with time reversal keeps every level twofold, so no band's spins are split.", "Coordinates of k are in the reciprocal axes of the conventional cell.", "The remaining notes are on the crystal's structure and ground state.", "The gap in r²SCAN is typically 20 to 30% too narrow, by our tests."], "structure": {"cell": {"a": 5.188, "b": 7.993, "c": 12.944, "alpha": 89.32, "beta": 87.74, "gamma": 72.42}, "sites": [["Sc", "2i", 0.0925, 0.2326, 0.3809], ["Sc", "2i", 0.2318, 0.2272, 0.8742], ["Te", "2i", 0.4383, 0.5771, 0.3696], ["Te", "2i", 0.4571, 0.4415, 0.1184], ["S", "2i", 0.1155, 0.0834, 0.1278], ["S", "2i", 0.2681, 0.0746, 0.6206], ["O", "2i", 0.0453, 0.1913, 0.2232], ["O", "2i", 0.1071, 0.9872, 0.894], ["O", "2i", 0.1161, 0.5932, 0.1335], ["O", "2i", 0.1522, 0.9354, 0.5943], ["O", "2i", 0.1447, 0.1645, 0.7171], ["O", "2i", 0.152, 0.2022, 0.044], ["O", "2i", 0.2088, 0.2099, 0.5375], ["O", "2i", 0.2502, 0.5686, 0.5717], ["O", "2i", 0.299, 0.3974, 0.3351], ["O", "2i", 0.369, 0.9409, 0.1406], ["O", "2i", 0.3876, 0.4044, 0.9598], ["O", "2i", 0.4112, 0.418, 0.7694], ["O", "2i", 0.4371, 0.9966, 0.3695]], "relaxed_in": "r²SCAN", "starting_structure": "a guess, made by putting other elements into another crystal's structure, and relaxing or resizing it with learned potentials"}, "values": {"r²SCAN_gap_without_the_coupling_eV": 4.21, "r²SCAN_gap_with_the_coupling_eV": 4.16, "valence_top_at": "near k = (0.42, 0.23, −0.23)", "conduction_bottom_at": "zone-boundary point k = (0.5, 0.5, 0)", "valence_spin_splitting_meV": 0, "valence_spin_splitting_coefficient_α_eV_Å": 0, "conduction_spin_splitting_meV": 0, "conduction_spin_splitting_coefficient_α_eV_Å": 0}, "ground_state": {"method": "r²SCAN", "program": "dft", "energy_above_hull_meV_per_atom": 0, "magnetic_order": "none"}, "notes_on_the_results": {"notes": ["Without the coupling, neither edge is a threefold level that lies clear of the other bands, so no split-off energy is given."]}, "run_times": {"this_property": ["r²SCAN+SOC single point with band energies (38 atoms, 24 k-points, with a search for the band edges): 94 min on 16 vCPUs (AMD EPYC)."]}}